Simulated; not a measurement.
{"formula": "ScZr6In", "space_group": "P4/mmm", "property": "surface energy and work function", "of": {"face": "(1 0 0)", "terminations": ["ScZr2In, with 4 Zr at 2.25 Å beneath it as cut", "4 Zr, with ScZr2In at 2.25 Å beneath it as cut"]}, "method": {"name": "r²SCAN on a slab", "program": "dft", "known_error": "In our r²SCAN tests, work functions were 0.2 eV too low on average and up to 0.7 (37 faces of 16 crystals), and five elements' mean surface energies within 21% of measurement; compounds' are untested."}, "notes": ["The surface stress is rough: in our test on one face of a metal, it went from 0.8 to 1.9 N/m with the mesh and the thickness.", "The cut breaks 19.6 Zr–Zr (3.18 to 3.21 Å), 9.8 Sc–Zr (3.18 to 3.21 Å) and 9.8 Zr–In (3.18 Å) bonds per nm², for the two new faces together.", "The slab's two sides differ, so its energy and stress are their means, and any pair of numbers is in the order of the terminations.", "The slab is bare and stoichiometric. A learned potential (PET-OMat) chose its cut and starting positions, from which r²SCAN relaxed it, with its middle held. A reconstruction may have been missed, and no other thickness was tried."], "structure": {"cell": {"a": 4.496, "c": 9.094}, "sites": [["Sc", "1a", 0, 0, 0], ["Zr", "1c", 0.5, 0.5, 0], ["Zr", "1d", 0.5, 0.5, 0.5], ["Zr", "4i", 0, 0.5, 0.2519], ["In", "1b", 0, 0, 0.5]], "relaxed_in": "r²SCAN", "starting_structure": "a calculated one from the Alexandria database", "slab": {"atoms": 24, "thickness_A": 13.5, "surface_cell": {"a": 4.5, "b": 9.09, "gamma": 90.0}}}, "values": {"mean_surface_energy_J_per_m2": 1.52, "work_function_eV": [3.59, 3.79], "mean_tensile_surface_stress_averaged_over_directions_N_per_m": 1.7, "outer_atoms_move_out_from_slab_middle_A": [{"Sc": 0.0, "Zr": -0.14, "In": -0.01}, {"Zr": -0.07}]}, "ground_state": {"method": "r²SCAN", "program": "dft", "energy_above_hull_meV_per_atom": 56, "magnetic_order": "none"}, "run_times": {"this_property": ["The learned potential PET-OMat, first guess at the structure, which DFT may not use (8 atoms): 12 s on 4 vCPUs (AMD EPYC).", "The learned potential PET-OMat, screening and relaxations of candidate slabs, 3 runs (at most 112 atoms): from 24 s (1 face) to 2.7 min (13 faces) on 16 vCPUs (AMD EPYC), summing to 3.8 min.", "r²SCAN relaxation in a fixed cell, 6 runs (cell with vacuum): from 33 s (24 atoms, 36 k-points, 5 steps) to 2.0 min (24 atoms, 36 k-points, 6 steps) on 16 vCPUs, summing to 8.6 min.", "r²SCAN single point, 8 runs: from 10 s (8 atoms, 1,352 k-points) to 1.8 min (24 atoms, 78 k-points, cell with vacuum) on 16 vCPUs, summing to 8.4 min.", "r²SCAN single point, 2 runs (8 atoms): 52 s (1,170 k-points) and 85 s (1,326 k-points) on 4 vCPUs (Intel Xeon).", "Together these used 5.7 vCPU-hours.", "These runs were for 6 cuts of its faces together."]}}